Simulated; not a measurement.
{"formula": "Zr2Au3Ga", "space_group": "Fmmm", "property": "Bader charges", "method": {"name": "r²SCAN, with Bader's analysis of the density", "program": "our DFT code", "known_error": "In our tests on over 100 crystals, our DFT code's and VASP's mean charges of an element differed by 0.01 e in the median, and by about 0.3 e at most, in perchlorates, where our DFT code's match a calculation with all the electrons."}, "notes": ["Sites are numbered by element in the order of the structure's list, and are given only where an element's atoms differ by 0.05 e or more.", "A Bader charge is not an oxidation state: in a salt it's usually smaller, and in an alloy it also counts how the atoms share the space.", "Our own script averages the atoms' charges, and gives any maximum of the density on a bond between two like atoms of a non-metal or metalloid to those atoms.", "Electrons between the atoms, as in an electride, count as an atom's unless the density has a maximum there.", "The values leave out spin–orbit coupling."], "structure": {"cell": {"a": 5.929, "b": 9.23, "c": 16}, "sites": [["Zr", "8f", 0.25, 0.25, 0.25], ["Zr", "8g", 0.2454, 0, 0], ["Au", "8i", 0, 0, 0.1704], ["Au", "16m", 0, 0.2413, 0.4143], ["Ga", "8i", 0, 0, 0.3329]], "relaxed_in": "r²SCAN", "starting_structure": "a calculated one from the Alexandria database"}, "values": {"mean_charges_e": {"Zr": 1.5, "Au": -1.02, "Ga": 0.06}, "charges_of_unlike_sites_e": {"Au1": -1.15, "Au2": -0.95}, "mean_basin_volumes_Å3": {"Zr": 14.5, "Au": 21.8, "Ga": 15.2}}, "ground_state": {"method": "r²SCAN", "program": "our DFT code", "energy_above_hull_meV_per_atom": 43, "magnetic_order": "none"}, "run_times": {"this_property": ["Our DFT code, r²SCAN single point with Bader charges (12 atoms, 405 k-points): 55 s on 4 vCPUs (AMD EPYC)."]}}